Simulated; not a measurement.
{"defect": "interstitial N", "place": "1.4 Å from the electrode's outer plane at interface 1", "stack": "orthorhombic Hf₀.₅Zr₀.₅O₂ between TiN(111) electrodes", "series": ["Interstitial N, in a stack of orthorhombic Hf₀.₅Zr₀.₅O₂ between TiN(111) electrodes, by its depth", "Interstitials at interface 1, in a stack of orthorhombic Hf₀.₅Zr₀.₅O₂ between TiN(111) electrodes, by the element", "Interstitial N at the interface, for orthorhombic Hf₀.₅Zr₀.₅O₂ between electrodes, by the electrode"], "model": "The clean cell has 356 atoms and an area of 160 Å², with sides of 15.2 and 10.5 Å. It repeats the electrode and the oxide with no vacuum, so it's a shorted capacitor with two interfaces, whose outer planes of metal are 17.9 Å apart. The electrode is 7 atomic planes of rock-salt TiN(111), ending in Ti. It's strained by +1.6% and +1.3% in the plane, to fit the oxide, which has r²SCAN's lattice. The oxide has its exact formula, with no further oxygen for the electrode. Its interior is polarised across the layers, from interface 2 towards interface 1, and its planes of Hf and Zr alternate. From interface 1 to 2, its planes of 12 cations have 12, 24, 24, 24, 24, 24 and 12 O atoms before, between and after them. The learned potential PET-MAD annealed its faces from 2200 K, with springs that kept the electrode whole and the layers from mixing. r²SCAN took the lowest of 3 such stacks, tried 28 local disturbances on it (none of the last round lowered it by over 0.06 eV), and relaxed its atoms and period. It is one model, and a real interface has many structures.", "method": "Plane-wave PAW DFT, with waves that fade out about a cutoff of 510 eV and end at 561, a shifted 2×2×1 k-mesh and 0.2 eV of Gaussian smearing, extrapolated to none. The meta-GGA r²SCAN relaxed all the atoms. The screened hybrid HSE06, the meta-GGA LAK and the GGA PBEsol are single points on its structures. Each functional's last run had a search for lower electronic states, and a free spin unless a note says otherwise. A hybrid gives the oxide the widest gap of these, and is the least suited to the metal. The learned potential PET-MAD tried it in 14 voids of this region, and relaxed 26 more starts around the best. r²SCAN relaxed 3 of the resulting forms. Before r²SCAN's lowest form was chosen, another learned potential relaxed 64 distortions of the best so far, and r²SCAN relaxed 2 of the new forms that it gave. The lattice is the clean stack's. Every formation energy includes r²SCAN's step to a 4×4×1 mesh, which is +0.00 eV. The oxide's band edges are its bulk's in the same functional, lined up by the potential at its inner atoms. The cell is neutral, so any charge on the defect comes from the electrodes, whose Fermi level sets it. Every value is for this cell's 6.3 × 10¹³ defects per cm², with no correction to a lone defect. Inside the oxide that density favours smaller charges, lowers a positive defect's levels and raises a negative one's. No value has vibrations or temperature.", "known_errors": "Against 10 measured barriers for electrons, in stacks with stoichiometric interfaces, HSE06 was 1.34 eV off on average (42% of their size), mostly too low. That failed our check, as it did no better between like cases than predicting no change. Against 8 measured barriers for electrons, in stacks with oxidised interfaces, HSE06 was 0.80 eV off on average (25% of their size), mostly too low. That failed our check, as it did no better between like cases than predicting no change. A defect's shift of the barrier had the measured sign in 9 of 9 cases in HSE06, as a median over sites, though 7 of those medians were under 0.1 eV. No formation energy or size of a shift was checked. Where this model's barriers differ from a real gate's, a defect inside the oxide can take another charge there, and its energy differs by about its charge times that. In r²SCAN, doubling the cell's area (at one k-point) lowered the formation energies of charged defects inside the oxide by 0.07 to 0.21 eV in HfO₂ (four cases, averaging 3.5% of their mean size) and by 0.4 to 0.5 eV in SiO₂ (three, 23%). It moved two in amorphous Al₂O₃ by −0.1 and +0.7 eV, the second of which had rebuilt the small cell's glass, and two at an interface by up to 0.06 eV. A harder search, from other random starts, agreed within 0.02 eV in 22 of 23 sampled cases, and lowered one O vacancy in a glass by 1.4 eV (23%). Both used only PET-MAD. Further starts from another learned potential lowered 5 of 50 cases by over 0.1 eV, by a median of 0.4 eV (19%) and up to 4.8, and the method says whether this case had those. No search annealed, so a lower form can still be missed, above all in a glass.", "notes": ["In HSE06, LAK, r²SCAN and PBEsol the oxide's inner atoms hold a little charge at the Fermi level, in the tails of the electrode's states or in states of their own.", "With a free spin HSE06 makes a false magnet of this electrode (0.10 μB on its average atom), so its values here have no spin.", "In LAK the spins of far atoms differ from the clean stack's, which adds noise to that energy."], "conventions": "A formation energy exchanges atoms with N₂ molecules. Edges and peaks count from the Fermi level, and the near atoms' places from the defect, with z rising through the oxide from interface 1 to 2. The barrier runs from the Fermi level to the oxide's conduction edge. The bands' shift fades towards a far electrode because the two are shorted. The barrier's shift follows that of the bands back to the nearer interface, and a positive one raises the electrode's effective work function. A peak is one in the density of Kohn–Sham states on the oxide's atoms near the defect, between −5 and +2.8 eV, and isn't a charge transition level. An orbital of both spins that lay wholly on those atoms would count as two states.", "formation_energy_eV": {"HSE06": -3.72, "LAK": -3.91, "r²SCAN": -3.99, "PBEsol": -3.75}, "electron_barrier_of_the_clean_interface_eV": {"HSE06": 0.73, "LAK": 0.5, "r²SCAN": 0.49, "PBEsol": 0.39}, "shift_of_that_barrier_eV": {"HSE06": 0.0, "LAK": -0.01, "r²SCAN": -0.01, "PBEsol": -0.01}, "agreement_of_the_functionals": {"formation_energy": "the same sign in all, with a spread of 0.27 eV, or 7% of its mean size", "shift_of_the_barrier": "within 0.02 eV of zero in all, with a spread of 0.01 eV"}, "relaxed_structure": {"r²SCAN": {"bonds_angstrom": {"N357": {"Ti129": 2.13, "Ti126": 2.15, "Zr153": 2.17, "Ti125": 2.17, "Zr154": 2.27}}, "largest_move_of_a_host_atom_angstrom": {"within 5 Å": 0.24, "beyond": 0.06}, "near_atoms_angstrom": {"N357": [0.0, 0.0, 0.0], "Ti129": [1.41, -0.78, -1.39], "Ti126": [-0.01, 1.71, -1.31], "Zr153": [0.55, -1.67, 1.27], "Ti125": [-1.53, -0.9, -1.24], "Zr154": [-1.56, 1.24, 1.09], "O142": [2.98, 0.09, -0.3], "O143": [1.57, -2.56, -0.27], "N108": [-0.08, -1.75, -2.47], "N105": [-1.61, 0.88, -2.45], "O150": [-3.06, 0.1, -0.11], "N109": [1.45, 0.93, -2.55], "O141": [1.58, 2.7, -0.29], "O177": [0.12, -0.8, 3.19], "O172": [2.41, -0.36, 2.27], "O178": [-0.24, 1.94, 2.7], "O168": [-2.47, -0.27, 2.56]}}}, "other_minima_without_the_electronic_search": {"r²SCAN": [{"eV_higher": 0.78, "bonded_to": "three Ti and two Zr"}, {"eV_higher": 0.86, "bonded_to": "three Ti and two Zr"}]}, "electrons": {"HSE06": {"oxide_edges_nearest_the_defect_in_the_clean_stack_eV": {"valence": -4.83, "conduction": 0.73}, "those_edges_as_the_layer_of_defects_shifts_them_eV": {"valence": -4.83, "conduction": 0.73}, "peaks_that_it_adds_in_that_gap": "none found", "bader_electrons_gained_by_the_electrode": -0.96, "bader_charges": {"N357": -1.86, "Ti129": 1.85, "Ti126": 1.46, "Zr153": 1.95, "Ti125": 1.64, "Zr154": 1.66}, "their_changes_from_the_clean_stack": {"Ti129": 0.29, "Ti126": 0.22, "Zr153": 0.16, "Ti125": 0.36, "Zr154": 0.43}, "shift_of_the_oxide's_bands_eV_by_distance_from_that_interface": {"4 Å": 0.0, "7 Å": 0.0, "9 Å": 0.0, "12 Å": 0.0, "14 Å": 0.01}}, "LAK": {"oxide_edges_nearest_the_defect_in_the_clean_stack_eV": {"valence": -4.08, "conduction": 0.5}, "those_edges_as_the_layer_of_defects_shifts_them_eV": {"valence": -4.09, "conduction": 0.49}, "peaks_that_it_adds_in_that_gap": "none found", "bader_electrons_gained_by_the_electrode": -1.04, "bader_charges": {"N357": -1.88, "Ti129": 1.88, "Ti126": 1.48, "Zr153": 1.93, "Ti125": 1.67, "Zr154": 1.65}, "their_changes_from_the_clean_stack": {"Ti129": 0.3, "Ti126": 0.23, "Zr153": 0.15, "Ti125": 0.4, "Zr154": 0.43}, "spin_on_the_near_atoms_muB": 0.05, "shift_of_the_oxide's_bands_eV_by_distance_from_that_interface": {"4 Å": -0.01, "7 Å": -0.01, "9 Å": 0.0, "12 Å": 0.0, "14 Å": 0.0}}, "r²SCAN": {"oxide_edges_nearest_the_defect_in_the_clean_stack_eV": {"valence": -3.97, "conduction": 0.49}, "those_edges_as_the_layer_of_defects_shifts_them_eV": {"valence": -3.97, "conduction": 0.49}, "peaks_that_it_adds_in_that_gap": "none found", "bader_electrons_gained_by_the_electrode": -0.94, "bader_charges": {"N357": -1.83, "Ti129": 1.81, "Ti126": 1.44, "Zr153": 1.92, "Ti125": 1.6, "Zr154": 1.62}, "their_changes_from_the_clean_stack": {"Ti129": 0.27, "Ti126": 0.23, "Zr153": 0.17, "Ti125": 0.35, "Zr154": 0.42}, "spin_on_the_near_atoms_muB": 0.01, "shift_of_the_oxide's_bands_eV_by_distance_from_that_interface": {"4 Å": 0.0, "7 Å": 0.0, "9 Å": 0.0, "12 Å": 0.0, "14 Å": 0.0}}, "PBEsol": {"oxide_edges_nearest_the_defect_in_the_clean_stack_eV": {"valence": -3.49, "conduction": 0.39}, "those_edges_as_the_layer_of_defects_shifts_them_eV": {"valence": -3.49, "conduction": 0.38}, "peaks_that_it_adds_in_that_gap": "none found", "bader_electrons_gained_by_the_electrode": -0.89, "bader_charges": {"N357": -1.73, "Ti129": 1.72, "Ti126": 1.38, "Zr153": 1.86, "Ti125": 1.5, "Zr154": 1.54}, "their_changes_from_the_clean_stack": {"Ti129": 0.25, "Ti126": 0.23, "Zr153": 0.16, "Ti125": 0.31, "Zr154": 0.4}, "spin_on_the_near_atoms_muB": 0.0, "shift_of_the_oxide's_bands_eV_by_distance_from_that_interface": {"4 Å": 0.0, "7 Å": 0.0, "9 Å": 0.0, "12 Å": 0.0, "14 Å": 0.0}}}, "run_times": ["survey of an interstitial's places with the learned potential PET-MAD (357 atoms): 300 s on 16 vCPUs (AMD EPYC).", "search of the defect's forms with the learned potential PET-MAD (357 atoms): 395 s on 16 vCPUs (AMD EPYC).", "relaxation with r²SCAN (356 atoms): 15 s on one H200.", "single point with r²SCAN (356 atoms): 3,447 s on 32 vCPUs (AMD EPYC).", "relaxation with r²SCAN, 5 runs (357 atoms): 2,140 to 5,726 s each on 32 vCPUs (Intel Xeon).", "relaxations with a learned potential, and not DFT (357 atoms): 14 s on one shared H100.", "relaxation with r²SCAN (357 atoms): 212 s on one H100.", "single point with r²SCAN, 2 runs (357 atoms): 116 to 130 s each on one H100.", "single point with r²SCAN (356 atoms): 243 s on one H200.", "single point with HSE06, 2 runs (356 atoms): 126 to 2,699 s each on one H200.", "single point with HSE06 (357 atoms): 144 s on one H100.", "single point with LAK (356 atoms): 6,548 s on 32 vCPUs (AMD EPYC).", "single point with LAK (357 atoms): 261 s on one H100.", "single point with PBEsol (356 atoms): 561 s on 32 vCPUs (AMD EPYC).", "single point with PBEsol (357 atoms): 45 s on one H100."]}